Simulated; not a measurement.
{"formula": "SrTa2F11", "space_group": "Ibam", "property": "electric field gradients and quadrupole couplings", "method": {"name": "r²SCAN", "program": "dft", "known_error": "In our tests on 74 crystals, none a known magnet or with a U, 83 quadrupole couplings lay typically 10% from the measured ones, but small ones can be far off, and in four salts with nearly degenerate d orbitals Fe's Mössbauer splittings were mostly 1.6 to 3 times too large."}, "notes": ["The gradients are for atoms at rest. Vzz is the tensor's principal value of largest size. A coupling is the size of eQVzz/h, for the isotope's tabulated quadrupole moment Q (Stone, IAEA, INDC(NDS)-0833, 2021). A site's number counts its element's sites in the structure's order.", "Spin–orbit coupling is left out, which can move the gradients at and beside Ta. In our tests it moved some heavy elements' by next to nothing, and Bi's in Bi₂Se₃ by over half.", "The gradients are those of the magnetic state, whose order, uneven filling of the orbitals or slight distortion can give a site a gradient or an asymmetry that the structure's symmetry forbids. Where it makes a site's atoms differ, the largest is given. An NQR line leaves out the hyperfine field of that order, which would split it.", "The remaining notes are on the crystal's structure and ground state.", "Without a U, r²SCAN can turn an insulating oxide or halide with moments into a metal.", "r²SCAN can give a metal moments that are too large, or that the real one lacks, and can choose the wrong order."], "caution": "Some of these results are doubtful; see the notes after them.", "structure": {"cell": {"a": 7.664, "b": 9.99, "c": 11.226}, "sites": [["Sr", "4a", 0, 0, 0.25], ["Ta", "8j", 0.1314, 0.3202, 0], ["F", "4d", 0.5, 0, 0], ["F", "8j", 0.1358, 0.7169, 0], ["F", "16k", 0.0965, 0.1922, 0.128], ["F", "16k", 0.2445, 0.076, 0.3803]], "relaxed_in": "r²SCAN", "starting_structure": "a guess, made by putting other elements into a known structure and scaling its cell"}, "values": {"sites": {"Sr": {"Vzz_1e21_V_per_m2": -1.67, "asymmetry": 0.19, "Vzz_axis": "along b", "isotope": "87Sr", "quadrupole_coupling_size_MHz": 12.3, "highest_NQR_line_MHz": 2.05}, "Ta": {"Vzz_1e21_V_per_m2": 24.1, "asymmetry": 0.69, "isotope": "181Ta", "quadrupole_coupling_size_MHz": 1845, "highest_NQR_line_MHz": 375}, "F1": {"Vzz_1e21_V_per_m2": 14.4, "asymmetry": 0.3}, "F2": {"Vzz_1e21_V_per_m2": 14.4, "asymmetry": 0.06}, "F3": {"Vzz_1e21_V_per_m2": 7.67, "asymmetry": 0.63}, "F4": {"Vzz_1e21_V_per_m2": 7.64, "asymmetry": 0.39}}}, "ground_state": {"method": "r²SCAN", "program": "dft", "energy_above_hull_meV_per_atom": 59, "magnetic_order": "ferromagnetic", "kind_of_order_is_decided_in_this_method": false}, "notes_on_the_results": {"notes": ["At Ta, F1, F2, F3 and F4, a coarser mesh of k-points may change the gradient by up to a quarter, or by 0.04 × 10²¹ V/m² where it is small.", "The remaining notes are on the crystal's structure and ground state.", "The magnetic order is undecided, since the lowest states are too close to rank with confidence."]}, "run_times": {"this_property": ["r²SCAN single point with electric field gradients, 2 runs (28 atoms, spin-polarised): 33 s (144 k-points) and 57 s (256 k-points) on 16 vCPUs (AMD EPYC)."]}}